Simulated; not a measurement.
{"step": "Cu(hfac)(vtms)* → Cu(hfac)* + vtms*", "covered_by": "Cu*, 40 in the cell, or 21.9 a nm²", "abbreviations": {"vtms": "vinyltrimethylsilane, SiC5H12", "hfac": "hexafluoroacetylacetonate, C5HO2F6"}, "face": "θ-CuAl₂(001)", "about": "Part of a network of reactions for the thermal atomic layer deposition of CuAl2 on itself. The slab was cut from the crystal at rev-vdW-DF2's lattice (a = 6.044, c = 4.870 Å), and is 7.1 Å thick, with its lowest 55% of atoms held and Al outermost. In rev-vdW-DF2 it had the lowest surface energy of 29 endings of 9 low-index faces that aren't polar, each in its smallest cell, at chemical potentials midway between those of the film's equilibria with its two neighbouring solids. In rev-vdW-DF2's tests of this slab with Cl, CO and an adatom, a finer k-mesh than the energies' moved an energy of adsorption by up to 0.07 eV (5.8%), a wider cell (where the site was the same) by 0.02 eV (1.8%), and more held layers by 0.10 eV (8.0%), where the percentages are of those energies' mean size. The film is taken to be this form of the crystal, though it may grow in another, or be amorphous.", "method": "Plane-wave PAW DFT in our DFT code. rev-vdW-DF2 made the structures and vibrations, from starts that learned potentials proposed, and r²SCAN+rVV10, optB88-vdW and RPBE are single points on those structures. optB88-vdW is close kin to rev-vdW-DF2, so their agreement shows little. RPBE has no dispersion, so it binds large fragments too weakly, to the slab and to each other. A star marks what is adsorbed. Energies are electronic, with no zero-point energy unless they say so. PET-MAD ran with D3 dispersion. The slab is Al80Cu30, with its lowest 60 atoms held, in a cell of 1.83 nm² by 30 Å, with a dipole correction. Its k-mesh is 2×2 shifted for structures and 3×3 for energies, which are extrapolated from a Gaussian smearing of 0.2 eV. Each energy had a search for lower electronic states. rev-vdW-DF2's also tested for a magnet, and the other methods have spin only where it found one. In a bond or a structure the slab's atoms are marked (s) and the layer's (l), and z is from the slab's highest atom under the layer alone. Atoms count as bonded within 1.22 times the sum of their covalent radii plus 0.1 Å, and hollows of different stacking aren't told apart. Wavenumbers are with the slab held still, so by the reduced mass the stretch of a bond to one of its atoms is too low, by up to about half where that atom is much the lighter. The layer is held still too, so the stretch of a heavy atom's bond to one of its light atoms can be several times too low. The layer serves as the surface. Its atoms stay near their places in the lowest arrangement found in which all touch the slab, and none of the slab's moves by over about 1.8 Å. Each energy is taken against that layer alone. Whatever the equation names is added to the whole layer. Whether such a layer would form, or last at a process's temperature, isn't tested here. Each reactant and product is at its lowest found, in a cell of its own with the whole layer.", "the_layer_alone_in_rev-vdW-DF2": {"copies_by_their_bonds": {"Cu to 1 Al": 15, "Cu to 4 Al": 12, "Cu to 6 Al and 2 Cu": 3, "Cu to 2 Al": 3, "Cu to 3 Al and 1 Cu": 2, "Cu to 3 Al": 2, "Cu to 7 Al and 2 Cu": 1, "Cu to 6 Al and 1 Cu": 1, "Cu to 6 Al": 1}, "contacts_of_bonding_length_between_copies": {"Cu–Cu": 100}, "it_rebuilds_the_face": "It moves atoms of the slab by up to about 1.6 Å."}, "search": "The learned potential PET-MAD began 32 scans, and refined the lowest. DFT tried 3 of its lowest paths, and a lower one may exist. Moves between sites are taken to be faster than the step.", "known_errors": ["Against 15 barriers of small molecules on Ru, Rh, Ir and NiAl, derived from measurements (three are those of functionals that match molecular beams, one of them RPBE), the mean absolute error was 0.41 eV (46% of the mean size) in rev-vdW-DF2, 0.50 (55%) in r²SCAN+rVV10, 0.35 (39%) in optB88-vdW and 0.16 (18%) in RPBE. On average rev-vdW-DF2 put the 7 from the gas 0.56 eV (77%) too low, the 5 splittings on the surface 0.29 eV (31%) too low and the 3 recombinations 0.28 eV (22%) too high. In rev-vdW-DF2, 29 differences between them of over 0.2 eV (0.87 on average) were 58% off, and 86% had the right sign. So rev-vdW-DF2 missed our pass mark (0.2 eV and 25%, with differences under 50% off and 85% right in sign). RPBE met it. Trends between faces are barely tested. No measured case had a halogen, a precursor or a large ligand, or was on Mo or a silicide.", "In all 26 whole reactions that were checked against tabulated enthalpies (of metal halides, carbonyls and RuO₄), all four methods put the way from the gaseous precursor to the film too far uphill, by a mean 1.6 to 1.9 eV a molecule (47% to 57% of the mean size). Their spread doesn't show this error, and how it's shared among the steps is unknown.", "That check is of clean faces. Among spectators only two values were checked, water's binding among O on Ru and CO's barrier to burning among O on Rh (with 0.44 of a layer, against the measured 0.5), and the mean absolute error was 0.18 eV (20% of the mean size) in rev-vdW-DF2, 0.33 (37%) in r²SCAN+rVV10, 0.18 (21%) in optB88-vdW and 0.27 (30%) in RPBE. These are too few for a pass.", "A lower arrangement may exist. A fragment that is no step's reactant has seldom had such a start.", "Of 161 random states and tops on covered faces, a search twice as long from another seed found one lower by over 0.1 eV for 29 (18%), by 1.12 eV at most, and only a higher one for 25. It found one for 1 of the 2 that had none.", "In 14 random cases with no spin in the narrower cells, VASP's r²SCAN+rVV10 gave the saddles' heights over their two ends within 0.008 eV of this program's on average (1.0% of their mean size), and 0.04 eV at worst."], "outcome": "The top is a saddle that was converged on DFT's forces, with a negative curvature along its mode. DFT relaxations from its two sides gave the structures before and after it. Those could stop at 0.05 eV/Å, so either may be a shelf and no true minimum.", "top_above_the_reactants_eV": {"covered": {"rev-vdW-DF2": 0.2, "r²SCAN+rVV10": 0.18, "optB88-vdW": 0.2, "RPBE": 0.48, "range": "0.30 eV, 113% of their mean size (0.02 eV without RPBE)"}}, "top_above_the_free_molecule_eV": {"covered": {"rev-vdW-DF2": -1.9, "r²SCAN+rVV10": -2.74, "optB88-vdW": -2.13, "RPBE": 0.72, "range": "3.46 eV, 185% of their mean size (0.84 eV without RPBE)", "signs": "differ, but only by RPBE's"}}, "rates": {"about": "By transition-state theory, at kT/h over the highest in free energy of the top and the two sides, with no tunnelling, diffusion or count of equivalent paths. Where two fragments meet, a constant is per site, and is to be multiplied by both coverages. The adsorbate's atoms vibrate harmonically on a rigid slab, with imaginary modes and those under 50 cm⁻¹ raised to that, which understates the entropy of what is loosely bound. They leave out the layer's own vibrations and the entropy of its arrangements. The products apart have no energy here, so no rise to them is counted.", "°C": [200, 300, 400], "forward": {"rev-vdW-DF2_zero_point_change_to_the_top_eV": -0.03, "rev-vdW-DF2_prefactor_over_the_top_at_300_°C_per_s": "2.1e+12", "log10_rate_constant_per_s": {"rev-vdW-DF2": [10.5, 10.9, 11.1], "r²SCAN+rVV10": [10.7, 11.0, 11.2], "optB88-vdW": [10.5, 10.8, 11.1], "RPBE": [7.5, 8.3, 8.9], "range": [3.2, 2.7, 2.3], "range_without_RPBE": [0.2, 0.2, 0.1]}}, "from_the_gas": {"about": "Of an ideal gas that is trapped at every collision, and then either leaves or takes this step, on 15 sites a nm².", "collisions_per_site_and_s_at_10_Pa": [4200.0, 3800.0, 3500.0], "log10_chance_per_collision": {"rev-vdW-DF2": [0.0, 0.0, 0.0], "r²SCAN+rVV10": [0.0, 0.0, 0.0], "optB88-vdW": [0.0, 0.0, 0.0], "RPBE": [-13.1, -11.7, -10.7], "range": [13.1, 11.7, 10.7], "range_without_RPBE": [0.0, 0.0, 0.0]}}}, "in_rev-vdW-DF2": {"apart": {"Cu(hfac)(vtms)*": "Cu to 4 Cu; O to 1 Cu; C to 1 Cu"}, "along_the_path": {"before": {"eV_against_the_top_on_the_structures_mesh": -0.03, "parting_Cu1–C5_Å": 2.17, "bonded": "Cu to 3 Cu; O to 1 Cu (×2); C to 1 Cu (×2)"}, "top": {"eV_against_the_top_on_the_structures_mesh": 0.0, "parting_Cu1–C5_Å": 2.54, "bonded": "Cu to 3 Cu; O to 1 Cu (×2); C to 1 Cu (×2)"}, "after": {"eV_against_the_top_on_the_structures_mesh": -0.58, "parting_Cu1–C5_Å": 3.23, "bonded": "Cu to 4 Cu; C to 1 Cu (×4); O to 1 Cu (×2)"}}, "at_the_top": {"bonds_to_the_slab_Å": {"Cu1–Cu(l)": [2.48, 2.52, 2.6], "O20–Cu(l)": [2.02], "C21–Cu(l)": [2.32], "C22–Cu(l)": [2.16], "O25–Cu(l)": [2.12]}, "own_bonds_Å": {"C2–C5": 1.36, "C5–Si7": 1.89, "Si7–C8": 1.88, "Si7–C12": 1.88, "Si7–C16": 1.87, "Cu1–O20": 2.14, "O20–C21": 1.33, "C21–C22": 1.45, "C22–C24": 1.4, "Cu1–O25": 2.12, "C24–O25": 1.3, "C24–C26": 1.54, "C26–F27": 1.36, "C26–F28": 1.35, "C26–F29": 1.35, "C21–C30": 1.53, "C30–F31": 1.36, "C30–F32": 1.35, "C30–F33": 1.37}, "bader_charge_e": -0.84, "bader_charges_e": {"Cu1": 0.44, "C2": -0.14, "C5": -0.67, "Si7": 2.79, "C8": -0.73, "C12": -0.69, "C16": -0.72, "O20": -1.1, "C21": 0.57, "C22": -0.12, "C24": 0.74, "O25": -1.14, "C26": 1.73, "F27": -0.61, "F28": -0.65, "F29": -0.64, "C30": 1.72, "F31": -0.64, "F32": -0.64, "F33": -0.62}, "work_function_eV": {"the_layer_alone": 4.73, "with_it": 4.57}, "wavenumbers_cm-1": "51i 27 31 36 36 43 50 52 59 63 68 76 86 102 114 118 134 144 154 160 165 172 179 190 198 205 219 229 237 267 286 300 330 345 356 368 439 443 458 494 545 561 563 569 589 632 644 645 663 678 682 709 743 751 774 817 830 831 836 863 906 951 994 1025 1026 1043 1078 1108 1114 1164 1208 1229 1232 1234 1243 1275 1349 1386 1389 1392 1394 1406 1411 1416 1467 1505 2891 2915 2926 2941 2976 2982 3003 3010 3013 3020 3027 3051 3081", "structure_Å": "Cu1 0.00 0.00 2.97; C2 1.92 0.18 4.67; H3 2.06 -0.91 4.59; H4 2.82 0.79 4.48; C5 0.82 0.73 5.26; H6 0.04 0.03 5.60; Si7 0.72 2.50 5.91; C8 2.16 3.50 5.23; H9 2.11 3.60 4.13; H10 3.13 3.06 5.49; H11 2.14 4.52 5.64; C12 0.88 2.31 7.77; H13 0.06 1.69 8.18; H14 1.83 1.84 8.05; H15 0.82 3.30 8.26; C16 -0.91 3.33 5.52; H17 -1.77 2.74 5.87; H18 -1.04 3.50 4.43; H19 -0.95 4.32 6.00; O20 -1.84 0.69 3.83; C21 -2.83 -0.16 4.10; C22 -2.60 -1.56 4.38; H23 -3.41 -2.06 4.92; C24 -1.41 -2.29 4.31; O25 -0.26 -1.92 3.82; C26 -1.39 -3.61 5.09; F27 -1.12 -3.35 6.41; F28 -0.43 -4.46 4.66; F29 -2.58 -4.27 5.05; C30 -3.92 0.46 4.97; F31 -4.32 1.68 4.54; F32 -5.02 -0.32 5.08; F33 -3.45 0.64 6.24; Cu(l) 0.65 -0.82 0.68; Cu(l) 2.32 0.97 2.32; Cu(l) 0.22 1.66 1.14; Cu(l) -2.02 2.16 2.45; Cu(l) -3.48 -1.59 2.40; Cu(l) 0.78 -2.93 2.26"}}, "notes": ["Cu(hfac)(vtms)* is bound differently on the clean face (Cu to 3 Al; O to 1 Al (×2); C to 1 Al), so the two faces' values are of unlike states.", "The clean face's top is no saddle.", "The two faces' tops are bound in unlike ways, so their difference includes a change of path.", "In RPBE the reactant lies above the free molecule at this structure, so barriers and rates from that state mean little there."], "doubts": ["Some of these results are doubtful; see the notes after them."], "notes_on_the_results": {"doubts": ["Cu(hfac)(vtms)* moves distant atoms of the slab or the layer by up to 0.88 Å, so its energy may include a change of the face itself.", "On PET-MAD 22 of 112 starts of Cu(hfac)(vtms)* broke up, so it may split as it lands. Its state is only the lowest that stayed whole.", "On PET-MAD 40 of 112 starts of Cu(hfac)(vtms)* on the clean face broke up, so it may split as it lands. Its state is only the lowest that stayed whole.", "The top moves distant atoms of the slab or the layer by up to 0.89 Å, so its energy may include a change of the face itself.", "The top is taken against the reactant's rearranged layer too.", "The layer itself may not last. In rev-vdW-DF2 a structure of it in which one of the slab's atoms left its site lay 0.98 eV lower, and was set aside."]}, "run_times": ["a search for a fragment's layers with the learned potential PET-MAD (153 atoms): 6,309 s on 16 vCPUs (AMD EPYC).", "anneals by molecular dynamics, and relaxations with a learned potential, and not DFT (150 atoms): 49 s on one shared H100.", "relaxations with a learned potential, and not DFT (150 atoms): 2 s on one shared H100.", "rev-vdW-DF2 relaxation of a slab in our DFT code, 5 runs (150 atoms): 240 to 1,062 s each on 16 vCPUs (AMD EPYC, Intel Xeon).", "a run of our DFT code that needed more memory, 4 runs (150 to 183 atoms): 396 to 648 s each on 16 vCPUs (AMD EPYC, Intel Xeon).", "rev-vdW-DF2 single point on a slab in our DFT code, with a search for lower electronic states, 4 runs (150 to 183 atoms): 245 to 396 s each on 32 vCPUs (AMD EPYC, Intel Xeon).", "a search for a fragment's poses with the learned potential PET-MAD (183 atoms): 3,683 s on 16 vCPUs (AMD EPYC).", "a search for a step's saddles with the learned potential PET-MAD (183 atoms): 2,792 s on 16 vCPUs (Intel Xeon).", "rev-vdW-DF2 search for a saddle and its ends in our DFT code, with the learned potential PET-MAD choosing the steps (183 atoms): 15,626 s on 16 vCPUs (Intel Xeon).", "r²SCAN+rVV10 single point on a slab in our DFT code, with a search for lower electronic states, 3 runs (150 to 183 atoms): 561 to 1,049 s each on 16 vCPUs (AMD EPYC, Intel Xeon).", "optB88-vdW single point on a slab in our DFT code, with a search for lower electronic states, 3 runs (150 to 183 atoms): 149 to 546 s each on 16 vCPUs (AMD EPYC, Intel Xeon).", "RPBE single point on a slab in our DFT code, with a search for lower electronic states, 3 runs (150 to 183 atoms): 150 to 359 s each on 16 vCPUs (AMD EPYC, Intel Xeon).", "rev-vdW-DF2 single point on a slab in our DFT code, with a search for lower electronic states, 2 runs (150 atoms): 58 to 217 s each on 16 vCPUs (AMD EPYC, Intel Xeon).", "rev-vdW-DF2 force constants of an adsorbate by finite differences in our DFT code, 6 runs (183 atoms): 1,404 to 9,011 s each on 16 vCPUs (AMD EPYC, Intel Xeon)."]}